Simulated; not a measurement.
{"formula": "BaCu2Sn", "space_group": "R-3m", "property": "relaxed structure and formation energy", "method": {"name": "r²SCAN", "program": "dft", "known_error": "On alloys and other crystals with few anions or none in our tests, it missed measured formation enthalpies by 0.05 eV per atom and volumes by 1.5% on average. Its competing phases and elements may have used any of our builds. Put on one zero, their energies agreed within 0.13 meV per atom in nine of ten, but about one magnetic run in fifty ended in another state."}, "notes": ["A learned potential took the relaxation's first steps, and DFT finished it. No distortion of lower symmetry was looked for, except any that an order of spins or orbitals brings, so the crystal may be unstable against one.", "The values with spin–orbit coupling rest on a further run, with no atom moved. All the others leave it out.", "The hull is built from a list of measured and predicted phases of these elements, in the same method. Most of those were relaxed by a learned potential and then loosely by DFT, which in a few left the potential's cell as it was.", "In our tests the cohesive energies of 22 transition metals missed by 0.4 eV per atom on average, and a compound carries its elements' errors in proportion.", "The states at the Fermi level are averaged over about 0.1 eV.", "The formation energy is relative to bcc Ba, fcc Cu and grey Sn.", "Our list of phases has no other structure of this formula, so none was compared.", "r²SCAN puts grey tin, the reference for Sn, about 0.1 eV per atom too far below white tin, the metal (against the real difference in Mehl et al., arXiv:2010.07168). So a metal's formation energy can be about 0.1 eV too high for each Sn atom, as our fit to measured intermetallics also finds, with a wide scatter. That changes its energy above the hull only where elemental Sn is a competing phase."], "values": {"formation_energy_eV_per_atom": -0.288, "energy_above_hull_meV_per_atom": 135, "cohesive_energy_eV_per_atom": 3.56, "band_gap_eV": 0.0, "states_at_fermi_level_per_eV_per_atom": 0.33, "unenhanced_sommerfeld_coefficient_mJ_per_K2_per_mol_of_atoms": 0.78, "density_g_per_cm3": 6.4, "volume_Å3_per_atom": 24.85, "magnetic_order": "none", "formation_energy_with_spin_orbit_eV_per_atom": -0.287, "band_gap_with_spin_orbit_eV": 0.0, "states_at_fermi_level_with_spin_orbit_per_eV_per_atom": 0.33, "dimensions_of_bonding": 3, "is_polar": false, "nearest_neighbours_Å": {"Cu–Sn": 2.63, "Ba–Cu": 3.18}, "neighbours": {"Ba": "8 Cu (2 at 3.18 and 6 at 3.59 Å, the nearest two 180° apart) and 6 Sn at 3.84 Å", "Cu": "3 Sn at 2.63 Å, 3 Cu at 2.70 Å and 4 Ba (1 at 3.18 and 3 at 3.59 Å)", "Sn": "6 Cu at 2.63 Å and 6 Ba at 3.84 Å [icosahedron]"}, "lowest_mixture_of_other_formulas": [{"formula": "BaSn", "space_group": "Cmcm", "share_of_atoms": 0.5, "formation_energy_eV_per_atom": -0.846, "structure_is_from": "the Materials Project"}, {"formula": "Cu", "share_of_atoms": 0.5}], "energy_above_that_mixture_meV_per_atom": 135}, "structure": {"cell": {"a": 4.506, "c": 16.961}, "sites": [["Ba", "3a", 0, 0, 0], ["Cu", "6c", 0, 0, 0.1876], ["Sn", "3b", 0, 0, 0.5]], "relaxed_in": "r²SCAN", "before_relaxation": {"source": "a calculated one from the Alexandria database", "space_group": "R-3m", "cell": {"a": 4.545, "c": 17.074}, "sites": [["Ba", "3a", 0, 0, 0], ["Cu", "6c", 0, 0, 0.1902], ["Sn", "3b", 0, 0, 0.5]]}}, "notes_on_the_results": {"notes": ["No lower state came from starting with parallel spins."]}, "run_times": {"relaxation_and_ground_state": ["The learned potential PET-MAD, first guess at the structure, which DFT may not use (4 atoms): 16 s on 4 vCPUs (AMD EPYC).", "r²SCAN single point, 4 runs (4 atoms): from 5 s (320 k-points, light settings) to 7 s (320 k-points, spin-polarised, light settings) on 4 vCPUs, summing to 25 s.", "r²SCAN relaxation (4 atoms, 448 k-points, 4 steps): 17 s on 4 vCPUs (Intel Xeon).", "r²SCAN relaxation (4 atoms, 2,560 k-points, 5 steps): 15 s on 16 vCPUs (AMD EPYC).", "r²SCAN single point with band energies (4 atoms, 500 k-points, bands at 278 k-points): 11 s on 4 vCPUs (Intel Xeon).", "r²SCAN single point with density of states (4 atoms, 1,600 k-points): 17 s on 4 vCPUs (Intel Xeon).", "r²SCAN+SOC single point with density of states (4 atoms, 1,600 k-points): 24 s on 16 vCPUs (AMD EPYC).", "Together these used 16 vCPU-minutes."]}}